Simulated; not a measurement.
{"step": "Si• + HCl → Si–Cl + H", "site": "a dangling bond on Si, backed by three Si (a centre of the Pb family)", "place": "0.9 Å into the Si₀.₇₅Ge₀.₂₅ from interface 1, strained Si₀.₇₅Ge₀.₂₅(110) under SiO₂", "stack": "SiO₂ on strained Si₀.₇₅Ge₀.₂₅(110)", "series": ["a molecule that passivates one dangling bond and frees an H atom (at H121, a dangling bond on Si, backed by three Si (a centre of the Pb family)) in a stack of SiO₂ on strained Si₀.₇₅Ge₀.₂₅(110), by the molecule", "the step X• + HCl → X–Cl + H (X is the site's own atom), at the dangling bonds in a stack of SiO₂ on strained Si₀.₇₅Ge₀.₂₅(110)", "X• + HCl → X–Cl + H (X is the site's own atom), at the dangling bond that H121 leaves in a stack of SiO₂ on Si(110), and in stacks of the same bonding, by the channel's share of Ge"], "model": "The clean cell has 231 atoms and is 10.9 × 11.5 Å in the plane. It repeats 19 Å of Si₀.₇₅Ge₀.₂₅ and 12 Å of amorphous SiO₂, with no vacuum. In the plane the Si₀.₇₅Ge₀.₂₅ has r²SCAN's lattice constant of Si (a = 5.444 Å). The alloy has its share of Ge in each plane, at random, but its atoms that bond to the film's anions are all Si, and so are those that bear H. Its band edges are those of a 16-atom cell, which in r²SCAN lay within 0.06 eV (about 10% of the gap) of the mean of six random 64-atom ones. The film is one small, fully bonded network of about 2.3 g/cm³, which stands in for the glass. The channel's atoms with one, two and three bonds to O number 10, 1 and 0 at interface 1, and 10, 0 and 0 at interface 2. The cell has the bonds of a model of SiO₂ on Si(110). That is one of 48 networks that were annealed by switching bonds under a model of springs, with six H atoms on chosen sorts of site. The learned potential PET-MAD relaxed the lowest, and r²SCAN chose among eight for a low energy, a clean gap, a small field in the channel and a usual density. The cell was aged until 47 anneals and pushes with PET-MAD proposed nothing that r²SCAN put 0.01 eV lower. r²SCAN then relaxed its atoms and its period. A real interface has many local structures, and this is only one.", "method": "Plane-wave PAW DFT in our DFT code, with waves that fade out about a cutoff of 510 eV and end at 561, the one k-point (¼, ¼, ¼) and 0.01 eV of Gaussian smearing. A model of springs sketched routes for this step, with its possible partners and the sides from which they meet. A learned potential followed those, and proposed 4 routes. The meta-GGA r²SCAN took a single point at each one's top, and relaxed the ends of each, with all atoms free in a fixed lattice. It ran a climbing-image nudged elastic band of five inner images on 3 of them, and the one with about the lowest top is given, with a preference for the named bonds and for low ends. The screened hybrid HSE06 then relaxed that route's ends and band again. The values in the double range-separated hybrid HISS and the long-range corrected hybrid LC-ωPBE are single points on HSE06's structures. The values in r²SCAN+rVV10 and the GGA RPBE are single points on r²SCAN's structures. The periodic images of each stage's fitted dipole are removed by this study's own model of layered dielectrics. Every functional's start, top and end were solved with a search for lower electronic states. This is one step at one site of one model, and another mechanism can be lower. The energies have no vibrations, tunnelling or temperature.", "known_errors": "Against 10 measured activation energies of H₂'s reaction with dangling bonds and of the H's loss, with zero-point terms, HSE06 was 0.35 eV off on average (16% of their size). That missed our marks, but beat predicting no change between like cases. The others' mean misses were: HISS 0.36 eV (17%), r²SCAN 0.39 eV (18%). At the Si and Ge of a channel, its barriers counted from H₂ in the gas were on average 0.33 eV too low (21%), and its energies to free an H atom 0.48 eV too high (18%). Some of the measured barriers count from H₂ dissolved in the oxide, which could move that first error by 0.1 eV (6%) either way. Those are all in Si, SiGe, SiC or SiO₂, and no other material's, passivant's or step's energy was checked. In 162 cases drawn at random, a wider search from another seed found a top over 0.1 eV lower in r²SCAN for 11, by up to 1.05 eV (65% of its barrier). In 124 cases, VASP's r²SCAN barrier on the same structures differed by 0.01 eV on average (0.9%). A site alone was relaxed once from the clean stack's structure, with no search for lower forms. ", "notes": ["In HSE06 and r²SCAN the H that is given off ends bonded to Si112, and not as a free atom.", "In HSE06, HISS, LC-ωPBE, r²SCAN and r²SCAN+rVV10 the end has spin or a change of bonds elsewhere in the stack. Its energy then depends on this thin cell, so no barrier or reaction energy uses it.", "In RPBE the end has a hole in the stack's own bands, or on atoms further from the site. Its energy then may depend on this thin cell, so no barrier or reaction energy uses it."], "conventions": "The reaction energy is the end's less the start's. Each is this route's own local minimum, with the reactants or the products side by side, and their lowest form can lie well under it. Atoms keep their numbers in the clean stack, but for added ones and the site's own H, which follow those, and z runs across the layers. Each near atom is given in one periodic image, so a bond may cross the cell's edge. An IAO charge is an atom's charge in our DFT code's intrinsic atomic orbitals.", "bonds_in_HSE06": {"broken": ["Ge101–Si112", "Cl232–H233"], "formed": ["Si110–Cl232", "Si112–H233"]}, "barrier_eV": {"HSE06": 0.27, "HISS": 0.31, "LC-ωPBE": 0.38, "r²SCAN": 0.18, "r²SCAN+rVV10": 0.18, "RPBE": 0.21}, "eV over the neutral dangling bond alone and HCl in the gas": {"start": {"HSE06": 1.11, "HISS": 1.07, "LC-ωPBE": 1.13, "r²SCAN": 0.85, "r²SCAN+rVV10": 0.56, "RPBE": 1.64}, "top": {"HSE06": 1.38, "HISS": 1.38, "LC-ωPBE": 1.51, "r²SCAN": 1.04, "r²SCAN+rVV10": 0.74, "RPBE": 1.85}}, "eV over the neutral passivated site alone and a free H atom": {"start": {"HSE06": 0.28, "HISS": 0.36, "LC-ωPBE": 0.45, "r²SCAN": 0.13, "r²SCAN+rVV10": 0.06, "RPBE": 0.31}, "top": {"HSE06": 0.55, "HISS": 0.67, "LC-ωPBE": 0.82, "r²SCAN": 0.32, "r²SCAN+rVV10": 0.24, "RPBE": 0.52}}, "reaction_energy_between_the_separated_parts_eV": {"HSE06": 0.83, "HISS": 0.71, "LC-ωPBE": 0.68, "r²SCAN": 0.72, "r²SCAN+rVV10": 0.5, "RPBE": 1.33}, "agreement_of_the_functionals": {"spread_of_the_barrier": "0.20 eV, or 74% of HSE06's barrier"}, "paths": {"HSE06": {"distance_along_it_angstrom": [0.0, 0.42, 1.41, 2.07, 2.94, 3.46, 4.3], "uncorrected_energy_eV": [0.0, 0.27, -0.19, -0.22, -0.81, -1.03, -1.23], "lengths_angstrom": {"Ge101–Si112": [2.41, 2.42, 2.42, 2.42, 2.65, 2.99, 3.48], "Si110–Cl232": [2.73, 2.24, 2.07, 2.07, 2.07, 2.07, 2.07], "Si112–H233": [3.59, 3.52, 3.18, 2.67, 1.62, 1.49, 1.49], "Cl232–H233": [1.3, 1.59, 2.75, 3.2, 3.23, 3.33, 3.33]}}, "r²SCAN": {"distance_along_it_angstrom": [0.0, 0.37, 1.17, 1.83, 2.7, 3.25, 4.04], "uncorrected_energy_eV": [0.0, 0.18, -0.17, -0.23, -0.46, -1.11, -1.27], "lengths_angstrom": {"Ge101–Si112": [2.41, 2.42, 2.42, 2.41, 2.52, 3.07, 3.48], "Si110–Cl232": [2.7, 2.26, 2.08, 2.08, 2.08, 2.07, 2.08], "Si112–H233": [3.57, 3.54, 3.28, 2.97, 1.98, 1.5, 1.49], "Cl232–H233": [1.31, 1.58, 2.55, 3.15, 3.21, 3.26, 3.32]}}}, "hydrogen's_vibrations_in_r²SCAN": {"moving_atoms_with_all_others_held": ["H233"], "harmonic_modes_per_cm": {"start": [391, 417, 2498], "top": ["366i", 411, 527], "end": [637, 789, 2113]}, "zero_point_energy_to_add_eV": {"barrier": {"H": -0.147, "D": -0.104}, "reverse_barrier": {"H": -0.161, "D": -0.114}, "reaction_energy": {"H": 0.015, "D": 0.01}}}, "rates": {"about": "Estimates as (kT/h) exp(−barrier/kT), with any zero-point term above, and with no entropy or tunnelling. They are for atoms that already lie as at that end, so the supply of a reactant isn't in them. A barrier under 0.15 eV has none, nor has a path with no top between its ends, or an end that is held or that lies over a dip. The isotope ratio is from the harmonic partition functions of the modes above. An error of 0.1 eV is a factor of 18 at 125 °C, and of 6 at 400 °C.", "forward at 125 °C": {"log10_per_second": {"HISS": 10.9, "LC-ωPBE": 10.0}, "spread_in_decades": 0.9, "rate_over_that_with_D_for_every_moving_H": 3.6}, "forward at 400 °C": {"log10_per_second": {"HISS": 11.9, "LC-ωPBE": 11.4}, "spread_in_decades": 0.5, "rate_over_that_with_D_for_every_moving_H": 2.2}}, "electrons_in_HSE06": {"gap of Si₀.₇₅Ge₀.₂₅, eV": 0.9, "start": {"iao_charges": {"Cl232": -0.14, "H233": 0.2, "Si110": -0.12}, "hirshfeld_spins": {"Si110": 0.43, "Cl232": 0.08}, "localised orbitals over the valence edge of Si₀.₇₅Ge₀.₂₅": [{"eV": 0.2, "spin": "up", "filling": 1.0, "largest_shares": {"Si110": 0.36, "Cl232": 0.06}}, {"eV": 1.3, "spin": "down", "filling": 0.0, "largest_shares": {"Si110": 0.19, "Cl232": 0.03, "Si102": 0.03, "Si98": 0.03}}]}, "top": {"iao_charges": {"Cl232": -0.17, "H233": 0.01, "Si110": 0.09}, "hirshfeld_spins": {"H233": 0.37, "Si110": 0.2, "Cl232": 0.16}, "localised orbitals over the valence edge of Si₀.₇₅Ge₀.₂₅": [{"eV": -0.22, "spin": "up", "filling": 1.0, "largest_shares": {"H233": 0.29, "Si110": 0.15, "Cl232": 0.13}}]}, "end": {"iao_charges": {"Cl232": -0.27, "H233": -0.11, "Si110": 0.24}, "hirshfeld_spins": {"Ge101": 0.47}}}, "ends_in_HSE06": {"start": [{"atom": "Cl232", "bonds_angstrom": {"H233": 1.299}}, {"atom": "H233", "bonds_angstrom": {"Cl232": 1.299}}, {"atom": "Si110", "bonds_angstrom": {"Si120": 2.292, "Si111": 2.302, "Si99": 2.305}, "bond_angles_degrees": [116.4, 118.0, 120.2]}], "end": [{"atom": "Cl232", "bonds_angstrom": {"Si110": 2.069}}, {"atom": "H233", "bonds_angstrom": {"Si112": 1.492}}, {"atom": "Si110", "bonds_angstrom": {"Cl232": 2.069, "Si120": 2.331, "Si111": 2.338, "Si99": 2.347}, "bond_angles_degrees": [104.9, 105.6, 107.3, 111.5, 112.3, 114.4]}]}, "near_atoms_in_HSE06_angstrom": {"start": {"H233": [0.1, 0.03, -0.03], "Cl232": [1.17, -0.11, -0.76], "O186": [-0.52, 2.25, -0.99], "O197": [-0.73, -2.32, -0.85], "O222": [0.52, -2.27, 1.43], "O223": [1.65, -0.1, 2.2], "O182": [1.0, 2.28, 1.19], "Si156": [0.63, -1.25, 2.68], "Si154": [0.32, -3.13, 0.08], "Si157": [0.47, 3.14, -0.06], "O191": [-0.77, -0.55, 3.11], "Si136": [1.9, 1.49, 2.26], "Si109": [-1.48, -1.98, -2.28], "Si119": [-1.25, 2.01, -2.47], "Si112": [-2.63, 0.11, -2.36], "Si110": [3.01, -0.04, -2.76], "O161": [-3.65, 0.54, -1.14], "O227": [1.64, -3.47, -0.8], "Si99": [1.36, -0.05, -4.37], "O166": [-4.03, 1.94, 0.94], "O177": [-4.25, -1.86, 0.98], "Si137": [-4.33, 1.91, -0.62], "Si120": [4.09, 1.94, -2.35], "Si111": [4.08, -2.04, -2.37], "O179": [4.98, 1.87, -0.97], "O170": [5.0, -2.04, -1.01], "Ge101": [-4.1, -0.03, -4.27]}, "top, those over 0.1 Å from the start": {"H233": [0.0, 0.0, 0.0], "Cl232": [1.33, -0.08, -0.87], "Si110": [2.83, -0.05, -2.52]}, "end, those over 0.1 Å from the start": {"H233": [-1.72, 0.06, -0.08], "Cl232": [1.52, -0.12, -0.82], "O186": [-0.16, 2.43, -1.14], "O197": [-0.55, -2.41, -0.97], "O182": [1.09, 2.36, 1.21], "Si154": [0.42, -3.16, 0.07], "Si157": [0.63, 3.27, -0.03], "Si119": [-1.17, 2.02, -2.36], "Si112": [-2.22, 0.13, -1.48], "Si110": [2.76, -0.04, -2.47], "O161": [-3.81, 0.59, -1.4], "O227": [1.77, -3.56, -0.73], "O166": [-3.97, 1.83, 0.88], "Ge101": [-4.21, -0.03, -4.33]}}, "other_routes_in_r²SCAN": ["Its top lies 0.01 eV under the given one's.", "Its top lies 0.00 eV over the given one's."], "run_times": ["r²SCAN relaxation in our DFT code (231 atoms): 51 s on 16 vCPUs (AMD EPYC).", "r²SCAN single point with a search for lower states in our DFT code, 6 runs (230 to 232 atoms): 138 to 780 s each on 16 vCPUs (AMD EPYC, Intel Xeon).", "sketches of the reaction's routes from a model of springs: 5 s on 2 vCPUs (AMD EPYC).", "searches for saddles and their ends with a learned potential, and not DFT (232 atoms): 76 s on one shared H100.", "r²SCAN single point in our DFT code, 4 runs (232 atoms): 117 to 167 s each on 16 vCPUs (Intel Xeon).", "r²SCAN relaxation of a reaction's end in our DFT code, 11 runs (230 to 232 atoms): 157 to 892 s each on 16 vCPUs (AMD EPYC, AMD EPYC 9755, AMD EPYC 9R45, Intel Xeon).", "r²SCAN elastic band in our DFT code, 3 runs (232 atoms): 1,520 to 2,363 s each on 32 vCPUs (AMD EPYC).", "HSE06 relaxation in our DFT code (231 atoms): 279 s on 16 vCPUs (AMD EPYC).", "HSE06 single point with a search for lower states in our DFT code, 2 runs (230 to 231 atoms): 31 to 41 s each on one H200.", "HSE06 relaxation of a reaction's end in our DFT code, 3 runs (231 to 232 atoms): 16 to 24 s each on one H100.", "HSE06 elastic band in our DFT code (232 atoms): 195 s on one H100.", "HSE06 single point with a search for lower states in our DFT code, 4 runs (231 to 232 atoms): 34 to 48 s each on one H100.", "HSE06 relaxation of a reaction's end in our DFT code (230 atoms): 20 s on one H200.", "HISS single point with a search for lower states in our DFT code, 4 runs (231 to 232 atoms): 48 to 61 s each on one H100.", "HISS single point with a search for lower states in our DFT code, 2 runs (230 to 231 atoms): 47 to 48 s each on one H200.", "RPBE single point with a search for lower states in our DFT code, 6 runs (230 to 232 atoms): 88 to 268 s each on 16 vCPUs (AMD EPYC, Intel Xeon).", "r²SCAN+rVV10 single point with a search for lower states in our DFT code, 6 runs (230 to 232 atoms): 115 to 396 s each on 16 vCPUs (AMD EPYC, Intel Xeon).", "LC-ωPBE single point with a search for lower states in our DFT code, 4 runs (231 to 232 atoms): 71 to 109 s each on one H100.", "LC-ωPBE single point with a search for lower states in our DFT code, 2 runs (230 to 231 atoms): 66 to 74 s each on one H200.", "r²SCAN displacements of hydrogen in our DFT code, 3 runs (232 atoms): 486 to 673 s each on 16 vCPUs (Intel Xeon)."]}